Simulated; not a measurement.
{"formula": "Bi2CdS4", "space_group": "C2/m", "property": "relaxed structure and ground state", "method": {"name": "rVV10", "program": "VASP 6.6.1", "in_general": "The crystal is relaxed with density functional theory in VASP, a plane-wave PAW code, using rVV10, a nonlocal van der Waals functional, with spin. DFT starts from a learned potential's guess (PET-MAD or PET-OMat) where that lies near the starting structure, and from the starting structure too where the guess goes far. A few collinear magnetic orders are tried wherever a moment survives, and the relaxation keeps the starting symmetry unless such an order lowers it. All this is at 0 K, for perfectly ordered crystals, without zero-point energy, spin–orbit coupling or a Hubbard U. VASP gives the energies, forces and stresses, and our own optimiser moves the atoms and the cell, with the stress corrected for the finite cutoff.", "caveats": ["Spin–orbit coupling, which is left out, may narrow or close this gap. In our tests on 266 insulators with bismuth, pooled over methods from PBE and r²SCAN to hybrids and G₀W₀, it took 0.45 eV off the gap in the median, and up to 1.7."]}, "structure": {"cell": {"a": 13.317, "b": 4.054, "c": 14.751, "beta": 116.61}, "sites": [["Bi", "4i", 0.2151, 0, 0.3674], ["Bi", "4i", 0.3481, 0, 0.1426], ["Cd", "2a", 0, 0, 0], ["Cd", "2c", 0, 0, 0.5], ["S", "4i", 0.0049, 0, 0.1765], ["S", "4i", 0.1738, 0, 0.6823], ["S", "4i", 0.3332, 0, 0.9548], ["S", "4i", 0.3926, 0, 0.5595]], "relaxed_in": "rVV10", "starting_structure": "a calculated one from the Open Quantum Materials Database", "before_relaxation": {"space_group": "C2/m", "cell": {"a": 13.383, "b": 4.022, "c": 14.665, "beta": 116.51}, "sites": [["Bi", "4i", 0.2178, 0, 0.3686], ["Bi", "4i", 0.3482, 0, 0.1395], ["Cd", "2a", 0, 0, 0], ["Cd", "2c", 0, 0, 0.5], ["S", "4i", 0.0026, 0, 0.1753], ["S", "4i", 0.1722, 0, 0.6798], ["S", "4i", 0.332, 0, 0.9537], ["S", "4i", 0.389, 0, 0.5576]]}}, "values": {"volume_Å3_per_atom": 25.43, "density_g_per_cm3": 6.14, "formation_energy_eV_per_atom": -0.486, "band_gap_eV": 1.21, "least_direct_gap_eV": 1.34, "magnetic_order": "none"}, "notes_on_the_results": {"notes": ["Relaxed Bi₂CdS₄: space group C2/m, 14 atoms in the primitive cell, 25.43 Å³ per atom, 6.14 g/cm³", "Neighbours: Bi1 has 6 S (1 at 2.76, 2 at 2.79 and 3 at 2.95 Å) [BiS₆ octahedron, angles 87 to 98°]. Bi2 has 7 S (5 at 2.69 to 2.98 and 2 at 3.40 Å). Cd1 and Cd2 have 6 S at 2.57 to 2.86 Å [CdS₆ octahedron, uneven bonds, angles 84 to 96°]. S1 has 1 Cd at 2.57 Å and 3 Bi (2 at 2.79 and 1 at 2.95 Å). S2 has 1 Cd at 2.65 Å and 4 Bi (2 at 2.79 and 2 at 3.40 Å). S3 and S4 have 3 Bi at 2.69 to 2.98 Å and 2 Cd at 2.84 to 2.86 Å. The shortest Bi–Cd distance is 3.96 Å.", "Formation energy: −0.486 eV per atom, from rhombohedral Bi (space group R-3m), hcp Cd (space group P6_3/mmc) and orthorhombic S₈ (space group Fddd).", "Magnetism: no moments survive from a start with parallel spins.", "Band gap (rVV10): 1.21 eV, indirect, from a point near k = (0, 0.32, 0) to a point near k = (0.72, 0, 0). The least direct gap is 1.34 eV, at a point near k = (0.69, 0, −0.03). Spin–orbit coupling, which is left out, may narrow or close this gap. In our tests on 266 insulators with bismuth, pooled over methods from PBE and r²SCAN to hybrids and G₀W₀, it took 0.45 eV off the gap in the median, and up to 1.7. Here k is in the reciprocal axes of the conventional cell."]}, "run_times": {"this_calculation": ["The learned potential PET-MAD, first guess at the structure, which DFT may not use (14 atoms): 14 s on 4 vCPUs (AMD EPYC).", "VASP, rVV10 single point, 2 runs (14 atoms): 68 s (25 k-points, spin-polarised, light settings) and 2.8 min (64 k-points) on 16 vCPUs.", "The learned potential PET-OMat, finite-difference Hessian to precondition DFT's relaxation (14 atoms): 14 s on 4 vCPUs (Intel Xeon).", "VASP, rVV10 relaxation (14 atoms, 25 k-points, 6 steps): 9.2 min on 16 vCPUs (Intel Xeon).", "VASP, rVV10 single point with band energies (14 atoms, 36 k-points, bands at 139 k-points): 6.6 min on 16 vCPUs (AMD EPYC).", "Together these used 5.3 vCPU-hours."]}}